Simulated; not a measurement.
{"formula": "Cs6Po2O", "space_group": "P-3m1", "property": "refractive index and optical absorption", "method": {"name": "r²SCAN+rVV10 by independent particles, moved to HSE06's gap, without excitons, local fields, phonons or spin–orbit coupling", "program": "dft", "known_error": "In our tests on 54 crystals with direct gaps over 1.2 eV, it missed the refractive index measured below the gap by 3% on average, while Abbe numbers were about a quarter too high, and absorption near the edge was often only half the measured."}, "notes": ["If p, d or f levels of Po form a band edge, spin–orbit coupling mixes them, which can shrink the spread between polarisations.", "The onsets share the error of HSE06's gap. We have no test against measurement on compounds of Po or At, and in our tests on 56 of Tl, Pb or Bi, HSE06 without spin–orbit coupling missed the measured gap by 0.5 eV on average, and was usually too wide.", "The remaining notes are on the crystal's structure and ground state.", "Nearly all the compounds of Po from which the hull is built are copies of like elements' compounds, so a missing competing phase is likelier than usual.", "Without spin–orbit coupling, the gap in r²SCAN+rVV10 of a compound of Pb, Bi or Po can be far wider than the real one, as it is in PbTe and Bi₂Te₃.", "With spin–orbit coupling a gap in r²SCAN+rVV10 is usually too narrow, so it needn't be nearer the real one than the gap without."], "caution": "Some of these results are doubtful; see the notes after them.", "structure": {"cell": {"a": 8.211, "c": 6.621}, "sites": [["Cs", "6i", 0.1696, 0.8304, 0.2301], ["Po", "2d", "1/3", "2/3", 0.7479], ["O", "1a", 0, 0, 0]], "relaxed_in": "r²SCAN+rVV10", "starting_structure": "a guess, made by putting other elements into another crystal's structure, with its cell estimated from like compounds, by learned potentials and a fit to DFT's volumes"}, "values": {"refractive_index_at_long_wavelengths": 2.13, "electronic_permittivity": 4.55, "refractive_index_at_589_nm": 2.33, "refractive_index_at_589_nm_by_polarisation": {"across c": 2.31, "along c": 2.37}, "birefringence_at_long_wavelengths": 0.027, "birefringence_at_589_nm": 0.064, "abbe_number": null, "onset_of_direct_absorption_at_1_per_μm_eV": 2.43, "onset_above_band_gap_eV": 0.12, "onset_of_direct_absorption_at_10_per_μm_eV": 2.92, "direct_absorption_at_589_nm_per_μm": 0, "efficiency_of_an_ideal_solar_cell_0.5_μm_thick_by_direct_absorption_percent": 12.8}, "ground_state": {"method": "r²SCAN+rVV10", "program": "dft", "energy_above_hull_meV_per_atom": 0, "magnetic_order": "none"}, "notes_on_the_results": {"notes": ["Every transition is moved up by 0.43 eV, which makes the least direct gap 2.37 eV, as in HSE06. The band gap in HSE06 is 2.32 eV, and without phonons nothing is absorbed between the two.", "The transition across r²SCAN+rVV10's least direct gap, at Γ, is allowed: its Kane energy 2|p|²/m is 1.82 eV, as a mean over polarisations (2.7 across c and 0.00 along c). That is summed over the 2 transitions within about 0.03 eV of the lowest.", "Some polarisation reaches 1 per μm at 2.40 eV, and at 2.56 eV all of them do, a spread of 0.16 eV. By axis, it is first reached at 2.40 eV across c and 2.56 eV along c.", "Up to 9 eV, the mean ε₂, smoothed by 0.1 eV, has peaks of 2.2 at 3.0 eV, 6.8 at 4.7 eV and 3.0 at 7.1 eV.", "The mean index rises by 0.2538 from 656 to 486 nm, for an Abbe number of 5.2, which doesn't count, since the crystal absorbs at or near those wavelengths.", "Sunlight (AM1.5G) offers 8.7 mA/cm² above the band gap of 2.32 eV, of which a film 500 nm thick on a mirror, with no reflection at its front, absorbs 6.9 by direct transitions. With only the radiative loss of a perfect absorber with that gap, a film's efficiency would be 12.8%.", "Spin–orbit coupling, which is left out, narrows the least direct gap by 0.60 eV, and may move the onsets by as much. The absorption at 589 nm could then be much stronger. A solar cell's efficiency could be far from this one."]}, "run_times": {"this_property": ["HSE06 single point with band energies (9 atoms, 36 k-points, bands at 4 k-points): 20 s on 16 vCPUs (AMD EPYC).", "r²SCAN+rVV10 single point with independent-particle optics, 2 runs (9 atoms, 60 k-points): 38 s (1 k-point for the optics, 21 empty bands) and 8.9 min (64 empty bands, k·p interpolation between the k-points) on 4 vCPUs (Intel Xeon).", "Together these used 44 vCPU-minutes."]}}